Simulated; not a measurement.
{"formula": "Rb2PbUS4", "space_group": "P2/m", "property": "band gap", "method": {"name": "HSE06, without phonons or spin–orbit coupling", "program": "dft", "known_error": "We have no test on such magnets, and in our tests on four magnetic dioxides of actinides HSE06 missed the measured gap by 0.3 eV on average."}, "notes": ["Whether the gap is direct is judged in the zone of the magnetic cell, which is twice as large as the crystal's primitive cell and folds its bands.", "Spin–orbit coupling, which is left out, splits a partly filled f shell, and may change this gap markedly.", "The remaining notes are on the crystal's structure and ground state.", "A partly filled 5f shell has several states in r²SCAN, and a calculation can end in one that is up to 0.1 eV per atom above the lowest, with another gap and another ranking of the magnetic orders.", "The ground state's moments on uranium are the spins alone, without the orbital moments that spin–orbit coupling brings. The real moments on uranium, and their order, may be quite different, or they may vanish.", "r²SCAN puts the filled 5f levels of uranium too high and the empty ones too low, so the real gap may be much wider than r²SCAN's.", "r²SCAN+rVV10 can choose the wrong magnetic order, or give one to a crystal that really has none."], "caution": "The crystal's structure or ground state is in some doubt; see the notes after the results.", "structure": {"cell": {"a": 7.327, "b": 4.194, "c": 7.891, "beta": 107.41}, "sites": [["Rb", "1a", 0, 0, 0], ["Rb", "1e", 0.5, 0.5, 0], ["Pb", "1f", 0, 0.5, 0.5], ["U", "1g", 0.5, 0, 0.5], ["S", "2m", 0.2623, 0, 0.6996], ["S", "2n", 0.2873, 0.5, 0.3047]], "relaxed_in": "r²SCAN+rVV10", "starting_structure": "a calculated one from the Alexandria database"}, "values": {"band_gap_eV": 2.48, "gap_type": "indirect", "least_direct_gap_eV": 2.58, "band_gap_with_spin_orbit_eV": null}, "ground_state": {"method": "r²SCAN+rVV10", "program": "dft", "energy_above_hull_meV_per_atom": 0, "band_gap_eV": 0.74, "band_gap_with_spin_orbit_eV": 0.53, "magnetic_order": "antiferromagnetic", "kind_of_order_is_decided_in_this_method": false}, "notes_on_the_results": {"notes": ["HSE06 with spin–orbit coupling isn't set up here for magnets. The change that the coupling makes in r²SCAN+rVV10 would leave a gap of 2.27 eV, but what it does to this partly filled shell there needn't hold in HSE06.", "The remaining notes are on the crystal's structure and ground state.", "The magnetic order is undecided, since the lowest states are too close to rank with confidence.", "A run with spin–orbit coupling can settle in several states, so it was started both afresh and from the saved density of a run without the coupling. The start from the density gives the values with the coupling, since it ended 19 meV per uranium atom below the fresh start, which had a gap of 0.68 eV. These starts can't rule out a still lower state. Each run that read the density was on the DFT code, and its time includes a repeat of the run that saved it."]}, "run_times": {"this_property": ["HSE06 single point with band energies, 2 runs (16 atoms, 18 k-points, bands at 6 k-points, spin-polarised): 9.1 to 25 min each on 16 vCPUs (Intel Xeon).", "PBEsol+U single point, 2 runs (16 atoms, 6 k-points, spin-polarised): 22 to 94 s each on 4 vCPUs (Intel Xeon).", "PBEsol+U search for the lowest filling of the orbitals (16 atoms, 6 k-points, spin-polarised, light settings): 5.5 min on 4 vCPUs (Intel Xeon).", "Together these used 9.7 vCPU-hours."]}}